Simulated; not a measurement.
{"formula": "Sc2Rh5B2Sb", "space_group": "P4/mbm", "property": "electric field gradients and quadrupole couplings", "method": {"name": "r²SCAN", "program": "dft", "known_error": "In our tests on 74 crystals, 83 quadrupole couplings of various elements lay typically 10% from the measured ones, and within 25% four times in five, though small ones can be far off."}, "notes": ["The gradients are for atoms at rest. Vzz is the tensor's principal value of largest size. A coupling is the size of eQVzz/h, for the isotope's tabulated quadrupole moment Q (Stone, IAEA, INDC(NDS)-0833, 2021). A site's number counts its element's sites in the structure's order.", "Spin–orbit coupling is left out, which can move the gradients at and beside Sb. In our tests it moved some heavy elements' by next to nothing, and Bi's in Bi₂Se₃ by over half."], "caution": "Some of these results are doubtful; see the notes after them.", "values": {"sites": {"Sc": {"Vzz_1e21_V_per_m2": 1.6, "asymmetry": 0.84, "isotope": "45Sc", "quadrupole_coupling_size_MHz": 8.51, "highest_NQR_line_MHz": 1.68}, "Rh1": {"Vzz_1e21_V_per_m2": -6.78, "asymmetry": 0.28}, "Rh2": {"Vzz_1e21_V_per_m2": -2.4, "asymmetry": 0.41}, "B": {"Vzz_1e21_V_per_m2": -0.57, "asymmetry": 0.34, "isotope": "11B", "quadrupole_coupling_size_MHz": 0.557, "highest_NQR_line_MHz": 0.284}, "Sb": {"Vzz_1e21_V_per_m2": 8.38, "asymmetry": 0.0, "Vzz_axis": "along c", "isotope": "121Sb", "quadrupole_coupling_size_MHz": 110, "highest_NQR_line_MHz": 33.0}}}, "structure": {"cell": {"a": 9.246, "c": 3.243}, "sites": [["Sc", "4g", 0.1738, 0.6738, 0], ["Rh", "2c", 0, 0.5, 0.5], ["Rh", "8j", 0.0724, 0.2217, 0.5], ["B", "4g", 0.3784, 0.8784, 0], ["Sb", "2a", 0, 0, 0]], "relaxed_in": "r²SCAN", "starting_structure": "a calculated one from the Alexandria database"}, "ground_state": {"method": "r²SCAN", "program": "dft", "energy_above_hull_meV_per_atom": 0, "magnetic_order": "none"}, "notes_on_the_results": {"notes": ["At Sb, a coarser mesh of k-points changes the gradient by 7%.", "By Löwdin's projections, Sb's p orbital along the axis of Vzz holds 1.05 electrons, and the two across it 1.18 each on average. These counts move charge from anions to cations, so they compare only between sites with like neighbours, and to about 0.03 electron. In our tests an imbalance of under 0.2 electron followed the gradient poorly.", "At Sc, Rh1, Rh2 and B, a coarser mesh of k-points may change the gradient by up to a quarter, or by 0.04 × 10²¹ V/m² where it is small.", "Where the asymmetry is near 1, Vzz's sign and axis say little."]}, "run_times": {"this_property": ["r²SCAN single point with electric field gradients, 2 runs (20 atoms): 14 s (324 k-points) and 22 s (650 k-points) on 16 vCPUs (Intel Xeon).", "r²SCAN single point (20 atoms, 324 k-points): 16 s on 16 vCPUs (Intel Xeon).", "Together these used 14 vCPU-minutes."]}}